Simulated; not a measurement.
{"formula": "BaCa2MgSi2O8", "space_group": "P-3", "property": "point defect", "of": {"defect": "Li on Mg's site"}, "method": {"name": "DD-RSH-CAM supercell at one k-point, with the atoms held where r²SCAN left them after a search in PBEsol, and corrected for its size", "program": "VASP 6.6.1, with our DFT code for the band gap and the permittivities, and pydefect 0.10.1 for the correction", "known_error": "Four deep acceptors' levels were 0.4 to 1.2 eV deeper than measured."}, "notes": ["Charges from +3 to −1 were calculated, in a supercell of 112 atoms whose images lie 10.9 Å apart. There, at one mean-value k-point, away from Γ, VASP relaxed 14 defect structures with PBEsol, and then, with r²SCAN, the best at each charge that the defect held. A relaxation stops, often at its first step in the second functional, once it is predicted to gain under 4 meV more in the first or 8 meV in the second, and that gain is counted. One that runs out of steps may have up to 50 meV left. The size correction (after Kumagai and Oba) uses a static permittivity of 10.2 to 13.8 by axis.", "VASP then ran DD-RSH-CAM on four of the defect's structures and on the perfect cell, with the atoms held. Those are the states that were stable in r²SCAN or might become so, and the hybrid hasn't tested any other charge. The valence-band top is the perfect cell's highest level, moved by r²SCAN's step from its k-point to the true top, and the gap of 8.8 eV is DD-RSH-CAM's by our DFT code. DD-RSH-CAM's share of exact exchange falls from 100% at short range to 32% at long range, which is the inverse of the crystal's electronic permittivity, and is half way between at 0.3 Å.", "This Li has no valence electron left to give once the defect's charge is −1, so at +1 the further holes are on the host's atoms. Only the nearest neighbours are listed, so longer bonds may be left out.", "In our tests on nine oxides of Zn, Cd or main-group metals, DD-RSH-CAM's gap was always wider than the measured one, by 0.7 eV on average. So this gap may be too wide, and levels may lie nearer one edge or both than is given.", "The remaining notes are on the crystal's structure and ground state.", "The gap in r²SCAN is typically 20 to 30% too narrow, by our tests."], "caution": "Some of these results are doubtful; see the notes after them.", "structure": {"cell": {"a": 5.425, "c": 6.8}, "sites": [["Ba", "1a", 0, 0, 0], ["Ca", "2d", "1/3", "2/3", 0.3407], ["Mg", "1b", 0, 0, 0.5], ["Si", "2d", "1/3", "2/3", 0.7727], ["O", "2d", "1/3", "2/3", 0.0085], ["O", "6g", 0.1163, 0.3544, 0.6752]], "relaxed_in": "r²SCAN", "starting_structure": "a measured one from the Crystallography Open Database"}, "values": {"host_band_gap_eV": 8.81, "stable_charges": null, "transition_levels": [{"charges": "+1/-1", "above_valence_band_eV": null, "below_conduction_band_eV": null}]}, "ground_state": {"method": "r²SCAN", "program": "our DFT code", "energy_above_hull_meV_per_atom": 0, "magnetic_order": "none"}, "notes_on_the_results": {"notes": ["The study in r²SCAN has these doubts. A hole traps itself beside it by 1.04 eV, and in the perfect crystal by 1.03 eV, so the defect hardly binds it, and the energy and levels at a charge of 0 aren't counted. The hybrid ran only on its structures, so a level beside a charge of 0 isn't settled here either.", "As the Fermi level rises through the gap, the defect's charge seems to go from +1 to −1. (+1/−1) isn't settled, and came out 1.83 eV above the valence-band top and 6.97 eV below the conduction-band bottom. It takes more than one electron at once (negative U), and there the charge 0 lies 0.17 eV higher.", "Counting from the valence-band top, the study from r²SCAN's energies, in HSE06's gap of 6.9 eV, has (0/−1) at 1.04 eV. That puts (0/−1) 5.90 eV below HSE06's conduction-band bottom. That study's energy at a charge of 0 isn't plain r²SCAN's, whose self-interaction tends to spread a carrier. The trapped hole's energy is taken from its orbital, as calculated in the same structure without that carrier. Not all of that study's levels are settled.", "At a charge of −1, it has 6 O at 2.09 to 2.12 Å, where Mg had 6 O at 2.07 Å. At a charge of +1, it has 6 O at 1.93 to 2.25 Å, where Mg had 6 O at 2.07 Å, and lies 0.3 Å off the site, and one O atom has moved 1.3 Å off its site, and two O have formed a bond of 1.50 Å.", "At a charge of +1, DD-RSH-CAM leaves a force of 1.8 eV/Å, net of any in the perfect cell, on an atom, so that state might gain up to some tenths of an eV by relaxing. With self-interaction taken out, the study in r²SCAN traps a hole 1.04 eV from the valence-band top, at a charge of 0. Methods can differ by half an eV or more on such a carrier, even on one structure.", "No starting structure put a second hole into the first one's distortion, so a state with two may lie lower than any here, which would deepen its level or add one.", "The remaining notes are on the crystal's structure and ground state.", "Learned potentials relaxed some other structures of this formula and put them higher, and DFT didn't calculate them, so one may still be lower."]}, "run_times": {"this_property": ["Our DFT code, r²SCAN DFPT permittivity and Born charges with their ground state (14 atoms, 72 k-points, further k-points of its own for the field's response): 7 s on 16 vCPUs (AMD EPYC).", "Our DFT code, RPA@r²SCAN dielectric matrix at one q-point with its ground state (14 atoms, 3 k-points, 723 empty bands, 150 eV screening cutoff): 7 s on 16 vCPUs (AMD EPYC).", "Our DFT code, DD-RSH-CAM single point (14 atoms, 36 k-points): 23 s on 16 vCPUs (AMD EPYC).", "Our DFT code, DD-RSH-CAM's screened stand-in single point with band energies (14 atoms, 36 k-points, bands at 1 k-point): 29 s on 16 vCPUs (AMD EPYC).", "Our DFT code, r²SCAN single point (14 atoms, 72 k-points): 8 s on 4 vCPUs (AMD EPYC).", "Our DFT code, HSE06 single point with band energies (14 atoms, 36 k-points, bands at 1 k-point): 34 s on 16 vCPUs (AMD EPYC).", "Our DFT code, r²SCAN single point with band energies (14 atoms, 135 k-points, bands at 4 k-points): 8 s on 4 vCPUs (AMD EPYC).", "Our DFT code, r²SCAN DFPT Γ-point phonons, permittivity and Born charges with their ground state (14 atoms, 72 k-points, further k-points of its own for the field's response): 18 s on 16 vCPUs (AMD EPYC).", "pydefect, finite-size charge corrections, 21 runs: 2 to 4 s each on 4 vCPUs, summing to 52 s.", "Its runs, timed or not, include those on the perfect crystal, and the semilocal search for the defect's structures."]}}